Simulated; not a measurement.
{"formula": "EuPO4", "space_group": "P2_1/c", "property": "orbital make-up of the electronic states", "method": {"name": "r²SCAN, with Löwdin's projections of the states", "program": "our DFT code", "known_error": "In our tests on 61 crystals, our DFT code and VASP agreed within 0.05 eV on a centre and 1 point on a share nine times in ten, but another choice of orbitals often changes a share by 10 to 60% of itself, and typically moves a centre by 0.1 eV, or by 0.3 for an early metal's d and 0.7 for a metal's p."}, "notes": ["Our DFT code projects the states on free atoms' orbitals, made orthogonal by Löwdin's method, and our own script averages over energy, so counts and shares are approximate.", "A shell's centre is the mean energy of the middle 80% of its filled states, over all its element's atoms, and its marks are the means around their 10% and 90% points. Its count includes its share of the bonds, so a formally empty shell has one too.", "What a shell has below the lowest energy that is counted, as in the 2s bands of N, O and F, is left out, so its count can be short.", "Energies are from the valence-band top, and states are counted down to −12 eV. A shell may have gaps between its marks, so its centre is a mean and needn't be a level. Weight in a distant band can pull a mark far out, and the centre too.", "The shares of the highest filled and the lowest empty state are means over any states that are degenerate with them. Those within 0.3 eV can differ, since a flatter band nearby can outweigh that state.", "The rest of the states lies in shells that aren't named, such as most elements' outer s, or in no orbital, as between the atoms. Most metals' empty p shells aren't projected on, so their neighbours' counts and shares take in part of that weight.", "The d shell of Eu is wide enough to take in part of the neighbours' states, so its weight in the filled states can be too high.", "These states are calculated without spin–orbit coupling, which would split Eu 4f.", "The remaining notes are on the crystal's structure and ground state.", "r²SCAN puts Eu's filled 4f levels too high, which narrows the gap of a compound of divalent Eu or closes it, and its volume can be 5% too small. It also binds trivalent Eu too weakly, by about 0.6 eV for each Eu atom beyond its usual error, in our test against measurement.", "Beside the open 4f shell of trivalent Ce, Eu or Yb, the gap in r²SCAN usually opens at the 4f levels, and was 4 to 8 times too narrow in our tests on five oxides.", "r²SCAN can choose the wrong magnetic order, or give one to a crystal that really has none."], "caution": "The crystal's structure or ground state is in some doubt; see the notes after the results.", "structure": {"cell": {"a": 6.365, "b": 6.909, "c": 8.056, "beta": 126.37}, "sites": [["Eu", "4e", 0.1841, 0.1581, 0.2788], ["P", "4e", 0.3099, 0.6626, 0.1969], ["O", "4e", 0.1196, 0.6641, 0.6168], ["O", "4e", 0.1882, 0.5052, 0.2502], ["O", "4e", 0.3395, 0.6031, 0.0278], ["O", "4e", 0.409, 0.2122, 0.1217]], "relaxed_in": "r²SCAN", "starting_structure": "a measured one from the Crystallography Open Database"}, "values": {"filled_shells": {"Eu 5d": {"electrons_per_atom": 1.1, "centre_eV": -3.5, "lower_mark_eV": -6.2, "upper_mark_eV": -1.1}, "Eu 4f": {"electrons_per_atom": 6.2, "centre_eV": -1.01, "lower_mark_eV": -1.7, "upper_mark_eV": -0.4}, "P 3p": {"electrons_per_atom": 1.0, "centre_eV": -5.08, "lower_mark_eV": -5.7, "upper_mark_eV": -3.4}, "O 2p": {"electrons_per_atom": 4.9, "centre_eV": -2.74, "lower_mark_eV": -5.9, "upper_mark_eV": -0.6}}, "shares_within_0.3_eV_of_the_valence_band_top_percent": {"O 2p": 57, "Eu 4f": 40, "Eu 5d": 1, "the rest": 2}, "shares_within_0.3_eV_of_the_conduction_band_bottom_percent": {"Eu 4f": 85, "O 2p": 13, "Eu 5d": 1, "the rest": 1}, "shares_of_the_highest_filled_state_percent": {"O 2p": 74, "Eu 4f": 24, "the rest": 1}, "shares_of_the_lowest_empty_state_percent": {"Eu 4f": 95, "O 2p": 4, "the rest": 1}, "other_spins_edge_below_the_valence_band_top_eV": 0.18, "other_spins_edge_above_the_conduction_band_bottom_eV": 3.98, "top_and_bottom_have_opposite_spins": false}, "ground_state": {"method": "r²SCAN", "program": "our DFT code", "energy_above_hull_meV_per_atom": 0, "magnetic_order": "ferromagnetic"}, "notes_on_the_results": {"notes": ["The remaining notes are on the crystal's structure and ground state.", "Its Eu has a moment of about 6 μB, which marks it as trivalent, or nearly so. The real trivalent ion has no moment in its ground state, since its orbital moment, which is left out here, cancels its spin. r²SCAN also puts its one empty majority-spin 4f level at or just above the Fermi level, which closes any real gap or makes it far too narrow."]}, "run_times": {"this_property": ["Our DFT code, r²SCAN single point with density of states (24 atoms, 5×5×5 k-mesh, 648-point k-mesh for the density of states, spin-polarised): 2.3 min on 16 vCPUs (AMD EPYC)."]}}